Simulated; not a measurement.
{"material": "Pb(111) on Ti₂N(111) (anti-rutile structure)", "family": "metal films on conducting carbides and nitrides", "design": {"metal": "Pb(111)", "substrate": "Ti2N(111)"}, "interface": "Pb(111) on Ti₂N(111) (anti-rutile structure)", "metal_structure": "fcc", "model": "A clean film on a clean face, at 0 K. It is strained to a common cell with at least six of its atoms to a layer, and never to a smaller one or a multiple of that, even where the two lattices match, so it usually meets the face at many different sites. The work of adhesion is the work to part them, or twice the metal's surface energy if that is less. The contact angle follows from it by the Young–Dupré equation.", "method": "r²SCAN+rVV10 with PAW at 450 eV, in the DFT code. The learned potential PET-MAD searched for the face's reconstruction and the film's placing, and DFT relaxed the lowest that it found, with the ceramic's lower half held and the film's outer layers rigid. There is no dipole correction. Each material's crystal and surface energy, and an insulator's band edges, were calculated once beforehand, and aren't among this design's timed runs.", "check_against_measurements": {"summary": "The work of adhesion was compared with published wetting, mostly read at second hand (Samsonov 1980, Xiao 1996, Nicholas 1998, Frage 2002, and others). Nearly all is of liquid drops, whose works were divided by 0.78, the median ratio of the liquids' measured tensions to the calculated surface energies. Only six pairs on these crystals were scored, too few for a verdict. Changes between Ag, Cu, Co and Ni on TiN were 0.89 J/m² off, against 1.68 for predicting none. The one change of substrate was 2.7 J/m² off, against a single doubtful angle for Co on ZrN, so the least change is supported only for a change of metal. On TiN and TiC, Ag, Cu, Co and Sn came out 0.5 to 1.2 J/m² too high. Pairs that reacted in the laboratory or were disputed were left out, though some are allowed here, such as Co on TiC. The angle was not scored, and the height is unchecked. Those six are all on the rock salt structure. Two that were found later, Cu on Mo₂C and Ag on Ti₂SnC, were missed by 0.1 and 0.2 J/m². The second was calculated to wet fully, so its value is just twice silver's surface energy. The other structures are unchecked, as are films of Sb, Bi and compounds.", "properties": {"work of adhesion": {"bar": "missed, with an error in a change of 1.30 J/m² where at most 0.45 was allowed, on 4 independent changes where 8 were needed", "least_change_taken_as_resolved": "1.5 J/m²"}}}, "caution": "Some of these results are doubtful; see the notes after them.", "work_of_adhesion_J_per_m2": 0.93, "work_to_part_J_per_m2": 1.57, "work_to_part_before_sides_relax_J_per_m2": 1.94, "work_to_part_by_PET_MAD_J_per_m2": 1.42, "given_back_as_sides_relax_J_per_m2": {"film": 0.18, "ceramic": 0.18}, "contact_angle_degrees": 0, "metal_surface_energy_J_per_m2": 0.47, "ceramic_surface_energy_mean_of_both_faces_J_per_m2": 2.54, "first_layer_above_highest_ceramic_atom_angstrom": 2.44, "first_layer_to_nearest_ceramic_atom": {"Pb–Ti": {"least_angstrom": 2.87, "mean_angstrom": 3.05, "film_atoms": 12, "film_atoms_near_the_least": 8, "near_means_within_angstrom": 0.35}, "Pb–N": {"least_angstrom": 2.83, "mean_angstrom": 3.3, "film_atoms": 12, "film_atoms_near_the_least": 4, "near_means_within_angstrom": 0.35}}, "in_the_top_angstrom_of_a_cell_of_the_bare_face": "2 N and 4 Ti", "area_angstrom2": 128.4, "film_principal_strains": [0.0128, -0.0059], "angle_as_laid_between_film_shortest_in_plane_bond_and_face_shortest_repeat_degrees": 7.5, "k_mesh": [4, 2, 1], "crystals": ["Ti₂N is indexed in P42/mnm, with a = 4.925 Å, c = 3.019 Å, as DFT relaxed it. It started from the Crystallography Open Database's entry 1100031, which PET-MAD relaxed first."], "structure_relaxed_by_PET_MAD": {"cell_angstrom": [[-4.199, 5.557, 0.0], [-14.708, -11.114, 0.0], [0.0, 0.0, 29.57]], "elements": ["Ti", "Ti", "Ti", "Ti", "Ti", "Ti", "Ti", "Ti", "Ti", "Ti", "Ti", "Ti", "N", "N", "N", "N", "Ti", "Ti", "Ti", "Ti", "N", "N", "N", "N", "Ti", "Ti", "Ti", "Ti", "N", "N", "N", "N", "Ti", "Ti", "Ti", "Ti", "Ti", "Ti", "Ti", "Ti", "Ti", "Ti", "Ti", "Ti", "N", "N", "N", "N", "Ti", "Ti", "Ti", "Ti", "Ti", "Ti", "Ti", "Ti", "Ti", "Ti", "Ti", "Ti", "N", "N", "N", "N", "Ti", "Ti", "Ti", "Ti", "N", "N", "N", "N", "Ti", "Ti", "Ti", "Ti", "Ti", "Ti", "Ti", "Ti", "Ti", "Ti", "Ti", "Ti", "N", "N", "N", "N", "Ti", "Ti", "Ti", "Ti", "N", "N", "N", "N", "Pb", "Pb", "Pb", "Pb", "Pb", "Pb", "Pb", "Pb", "Pb", "Pb", "Pb", "Pb", "Pb", "Pb", "Pb", "Pb", "Pb", "Pb", "Pb", "Pb", "Pb", "Pb", "Pb", "Pb", "Pb", "Pb", "Pb", "Pb", "Pb", "Pb", "Pb", "Pb", "Pb", "Pb", "Pb", "Pb", "Pb", "Pb", "Pb", "Pb", "Pb", "Pb", "Pb", "Pb", "Pb", "Pb", "Pb", "Pb"], "positions_angstrom": [[-10.179, -3.347, 5.558], [-8.602, 2.21, 5.558], [-2.825, 2.21, 5.558], [-15.956, -3.347, 5.558], [-7.257, -2.943, 5.78], [-5.68, 2.614, 5.78], [-14.611, -8.5, 5.78], [-13.034, -2.943, 5.78], [-9.037, -0.633, 5.756], [-3.261, -0.633, 5.756], [-16.391, -6.19, 5.756], [-10.615, -6.19, 5.756], [-11.805, -4.554, 5.5], [-6.029, -4.554, 5.5], [-4.451, 1.003, 5.5], [-13.382, -10.11, 5.5], [-6.088, -0.209, 5.914], [-0.312, -0.209, 5.914], [-13.442, -5.766, 5.914], [-7.666, -5.766, 5.914], [-8.931, -2.378, 6.795], [-3.154, -2.378, 6.795], [-16.284, -7.935, 6.795], [-10.508, -7.935, 6.795], [-11.745, -4.508, 7.736], [-5.968, -4.508, 7.736], [-4.391, 1.049, 7.736], [-13.322, -10.065, 7.736], [-6.059, -0.206, 7.95], [-0.282, -0.206, 7.95], [-13.413, -5.763, 7.95], [-7.636, -5.763, 7.95], [-8.859, -4.095, 7.94], [-7.281, 1.461, 7.94], [-1.505, 1.461, 7.94], [-14.635, -4.095, 7.94], [-10.582, -1.84, 7.915], [-4.805, -1.84, 7.915], [-3.228, 3.717, 7.915], [-12.159, -7.396, 7.915], [-7.709, -1.424, 8.15], [-1.933, -1.424, 8.15], [-15.063, -6.981, 8.15], [-9.287, -6.981, 8.15], [-10.509, -3.576, 9.091], [-4.732, -3.576, 9.091], [-3.155, 1.981, 9.091], [-12.086, -9.133, 9.091], [-5.896, -0.221, 10.023], [-0.143, -0.191, 10.019], [-13.255, -5.772, 10.02], [-7.497, -5.748, 10.019], [-10.368, -5.189, 10.395], [-8.79, 0.354, 10.367], [-3.012, 0.364, 10.4], [-16.142, -5.202, 10.365], [-12.213, -3.052, 10.17], [-6.452, -3.074, 10.146], [-4.856, 2.503, 10.173], [-13.802, -8.629, 10.147], [-7.603, -1.369, 10.237], [-1.832, -1.356, 10.247], [-14.956, -6.926, 10.237], [-9.189, -6.911, 10.242], [-9.341, -2.494, 10.389], [-3.578, -2.47, 10.388], [-16.69, -8.056, 10.388], [-10.93, -8.03, 10.385], [-12.226, -4.656, 11.386], [-6.459, -4.659, 11.398], [-4.865, 0.895, 11.391], [-13.808, -10.215, 11.396], [-7.501, -1.432, 12.288], [-5.937, 4.122, 12.306], [-14.85, -6.988, 12.288], [-13.295, -1.424, 12.296], [-10.19, -0.726, 12.56], [-4.425, -0.705, 12.644], [-17.538, -6.288, 12.546], [-11.788, -6.262, 12.626], [-8.233, -4.23, 12.435], [-6.646, 1.327, 12.354], [-15.58, -9.79, 12.438], [-13.996, -4.227, 12.374], [-9.236, -2.48, 12.478], [-3.457, -2.481, 12.502], [-16.581, -8.042, 12.478], [-10.812, -8.035, 12.502], [-10.961, -3.532, 12.712], [-5.161, -3.539, 12.629], [-3.596, 2.02, 12.71], [-12.516, -9.1, 12.637], [-8.373, 0.285, 12.571], [-2.612, 0.284, 12.586], [-15.723, -5.272, 12.572], [-9.977, -5.265, 12.582], [-16.07, -5.398, 15.373], [-18.17, -2.569, 14.961], [-19.088, -6.705, 14.947], [-20.136, -10.195, 15.087], [-21.15, -3.977, 15.615], [-22.245, -7.45, 15.541], [-23.47, -10.897, 15.405], [-24.343, -14.551, 15.602], [-25.466, -8.08, 14.965], [-26.544, -12.098, 14.922], [-14.9, -2.116, 15.411], [-16.878, 0.783, 15.101], [-14.15, -5.008, 18.264], [-16.422, -2.38, 18.35], [-17.904, -5.495, 18.273], [-19.244, -8.719, 18.207], [-19.891, -2.564, 18.264], [-21.328, -5.88, 18.356], [-22.658, -9.254, 18.366], [-23.991, -12.633, 18.323], [-24.782, -6.492, 18.164], [-26.03, -9.783, 18.159], [-27.413, -12.968, 18.197], [-29.603, -10.375, 18.319], [-12.733, -3.893, 21.21], [-14.832, -1.114, 21.21], [-16.234, -4.356, 21.21], [-17.635, -7.597, 21.21], [-18.333, -1.578, 21.21], [-19.735, -4.819, 21.21], [-21.136, -8.06, 21.21], [-22.538, -11.302, 21.21], [-23.236, -5.282, 21.21], [-24.637, -8.524, 21.21], [-26.039, -11.765, 21.21], [-28.138, -8.987, 21.21], [-16.001, -6.362, 24.07], [-18.101, -3.584, 24.07], [-19.502, -6.826, 24.07], [-20.904, -10.067, 24.07], [-21.602, -4.047, 24.07], [-23.003, -7.289, 24.07], [-24.405, -10.53, 24.07], [-25.806, -13.772, 24.07], [-26.504, -7.752, 24.07], [-27.906, -10.993, 24.07], [-14.6, -3.121, 24.07], [-16.699, -0.343, 24.07]]}, "structure_relaxed_by_DFT": {"cell_angstrom": [[-4.199, 5.557, 0.0], [-14.708, -11.114, 0.0], [0.0, 0.0, 29.57]], "elements": ["Ti", "Ti", "Ti", "Ti", "Ti", "Ti", "Ti", "Ti", "Ti", "Ti", "Ti", "Ti", "N", "N", "N", "N", "Ti", "Ti", "Ti", "Ti", "N", "N", "N", "N", "Ti", "Ti", "Ti", "Ti", "N", "N", "N", "N", "Ti", "Ti", "Ti", "Ti", "Ti", "Ti", "Ti", "Ti", "Ti", "Ti", "Ti", "Ti", "N", "N", "N", "N", "Ti", "Ti", "Ti", "Ti", "Ti", "Ti", "Ti", "Ti", "Ti", "Ti", "Ti", "Ti", "N", "N", "N", "N", "Ti", "Ti", "Ti", "Ti", "N", "N", "N", "N", "Ti", "Ti", "Ti", "Ti", "Ti", "Ti", "Ti", "Ti", "Ti", "Ti", "Ti", "Ti", "N", "N", "N", "N", "Ti", "Ti", "Ti", "Ti", "N", "N", "N", "N", "Pb", "Pb", "Pb", "Pb", "Pb", "Pb", "Pb", "Pb", "Pb", "Pb", "Pb", "Pb", "Pb", "Pb", "Pb", "Pb", "Pb", "Pb", "Pb", "Pb", "Pb", "Pb", "Pb", "Pb", "Pb", "Pb", "Pb", "Pb", "Pb", "Pb", "Pb", "Pb", "Pb", "Pb", "Pb", "Pb", "Pb", "Pb", "Pb", "Pb", "Pb", "Pb", "Pb", "Pb", "Pb", "Pb", "Pb", "Pb"], "positions_angstrom": [[-10.179, -3.347, 5.558], [-8.602, 2.21, 5.558], [-2.825, 2.21, 5.558], [-15.956, -3.347, 5.558], [-7.257, -2.943, 5.78], [-5.68, 2.614, 5.78], [-14.611, -8.5, 5.78], [-13.034, -2.943, 5.78], [-9.037, -0.633, 5.756], [-3.261, -0.633, 5.756], [-16.391, -6.19, 5.756], [-10.615, -6.19, 5.756], [-11.805, -4.554, 5.5], [-6.029, -4.554, 5.5], [-4.451, 1.003, 5.5], [-13.382, -10.11, 5.5], [-6.088, -0.209, 5.914], [-0.312, -0.209, 5.914], [-13.442, -5.766, 5.914], [-7.666, -5.766, 5.914], [-8.931, -2.378, 6.795], [-3.154, -2.378, 6.795], [-16.284, -7.935, 6.795], [-10.508, -7.935, 6.795], [-11.745, -4.508, 7.736], [-5.968, -4.508, 7.736], [-4.391, 1.049, 7.736], [-13.322, -10.065, 7.736], [-6.059, -0.206, 7.95], [-0.282, -0.206, 7.95], [-13.413, -5.763, 7.95], [-7.636, -5.763, 7.95], [-8.859, -4.095, 7.94], [-7.281, 1.461, 7.94], [-1.505, 1.461, 7.94], [-14.635, -4.095, 7.94], [-10.582, -1.84, 7.915], [-4.805, -1.84, 7.915], [-3.228, 3.717, 7.915], [-12.159, -7.396, 7.915], [-7.709, -1.424, 8.15], [-1.933, -1.424, 8.15], [-15.063, -6.981, 8.15], [-9.287, -6.981, 8.15], [-10.509, -3.576, 9.091], [-4.732, -3.576, 9.091], [-3.155, 1.981, 9.091], [-12.086, -9.133, 9.091], [-5.912, -0.205, 10.019], [-0.152, -0.177, 10.028], [-13.267, -5.763, 10.019], [-7.503, -5.736, 10.029], [-10.396, -5.225, 10.361], [-8.824, 0.321, 10.333], [-3.042, 0.328, 10.363], [-16.174, -5.239, 10.33], [-12.199, -3.061, 10.174], [-6.43, -3.077, 10.152], [-4.843, 2.495, 10.175], [-13.78, -8.632, 10.152], [-7.61, -1.384, 10.226], [-1.834, -1.366, 10.241], [-14.96, -6.942, 10.232], [-9.189, -6.921, 10.239], [-9.328, -2.529, 10.371], [-3.553, -2.513, 10.368], [-16.674, -8.09, 10.372], [-10.908, -8.067, 10.364], [-12.201, -4.678, 11.387], [-6.44, -4.659, 11.42], [-4.848, 0.88, 11.39], [-13.792, -10.216, 11.414], [-7.508, -1.461, 12.255], [-5.942, 4.096, 12.292], [-14.859, -7.023, 12.272], [-13.298, -1.45, 12.283], [-10.194, -0.77, 12.549], [-4.43, -0.751, 12.625], [-17.543, -6.332, 12.532], [-11.787, -6.31, 12.612], [-8.228, -4.267, 12.474], [-6.63, 1.292, 12.35], [-15.57, -9.836, 12.489], [-13.975, -4.264, 12.361], [-9.222, -2.522, 12.458], [-3.452, -2.522, 12.47], [-16.568, -8.087, 12.462], [-10.803, -8.082, 12.462], [-10.962, -3.565, 12.73], [-5.153, -3.585, 12.67], [-3.592, 1.985, 12.712], [-12.506, -9.148, 12.666], [-8.378, 0.249, 12.543], [-2.629, 0.252, 12.558], [-15.726, -5.306, 12.528], [-9.988, -5.296, 12.561], [-16.145, -5.435, 15.322], [-18.214, -2.549, 14.942], [-19.127, -6.785, 14.879], [-20.12, -10.26, 15.029], [-21.135, -4.033, 15.463], [-22.284, -7.552, 15.408], [-23.589, -10.787, 15.395], [-24.363, -14.576, 15.469], [-25.531, -7.986, 14.915], [-26.57, -12.162, 14.874], [-14.919, -2.216, 15.295], [-16.865, 0.716, 15.034], [-14.204, -5.023, 18.087], [-16.5, -2.382, 18.178], [-17.912, -5.549, 18.154], [-19.251, -8.747, 17.952], [-19.956, -2.671, 18.13], [-21.359, -5.928, 18.201], [-22.694, -9.258, 18.277], [-24.129, -12.66, 18.186], [-24.858, -6.5, 17.979], [-26.057, -9.809, 17.89], [-27.561, -12.965, 18.136], [-29.656, -10.353, 18.182], [-12.713, -3.875, 20.958], [-14.812, -1.097, 20.958], [-16.214, -4.338, 20.958], [-17.616, -7.58, 20.958], [-18.314, -1.56, 20.958], [-19.715, -4.802, 20.958], [-21.116, -8.043, 20.958], [-22.518, -11.284, 20.958], [-23.216, -5.265, 20.958], [-24.618, -8.506, 20.958], [-26.019, -11.748, 20.958], [-28.119, -8.969, 20.958], [-15.981, -6.345, 23.818], [-18.081, -3.567, 23.818], [-19.482, -6.808, 23.818], [-20.884, -10.05, 23.818], [-21.582, -4.03, 23.818], [-22.983, -7.271, 23.818], [-24.385, -10.513, 23.818], [-25.786, -13.754, 23.818], [-26.484, -7.734, 23.818], [-27.886, -10.976, 23.818], [-14.58, -3.104, 23.818], [-16.679, -0.325, 23.818]]}, "work_of_adhesion_is_capped": "The calculated work to part is larger than the metal's own work of cohesion, so the work of adhesion is the latter. The work to part is the interface's, and a margin of under about 0.1 J/m² doesn't settle which would break first.", "notes_on_the_results": {"warnings": ["The first layer's atoms have moved sideways against one another by 0.9 Å in rms, so that layer has turned or rearranged under the rest of the film, and the results are for that structure. In PET-MAD this placing takes 1.42 J/m² to part, against a median of 1.42 for all 16."]}, "run_times": ["search of a film's placings with PET-MAD (144 atoms): 93 s on 16 vCPUs (Intel Xeon).", "r²SCAN+rVV10 relaxation of a slab, 5 runs (48 to 144 atoms): 87 to 804 s each on 16 vCPUs (AMD EPYC)."]}